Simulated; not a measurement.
{"step": "MoO2(NH)Br2* → MoO2(HBr)NBr*", "face": "β-Mo₂N(001)", "about": "Part of a network of reactions for the thermal atomic layer deposition of Mo2N on itself. The slab was cut from the crystal at rev-vdW-DF2's lattice (a = 4.244, c = 7.987 Å), and is 10.3 Å thick, with its lowest 67% of atoms held and Mo and N outermost. In rev-vdW-DF2 it had the lowest surface energy of 12 endings with the film's own formula, of 8 low-index faces that aren't polar, each in its smallest cell. In rev-vdW-DF2's tests of this slab with Cl, CO and an adatom, a finer k-mesh than the energies' moved an energy of adsorption by up to 0.03 eV (1.3%), a wider cell (where the site was the same) by 0.01 eV (0.4%), and more held layers by 0.01 eV (0.6%), where the percentages are of those energies' mean size. In rev-vdW-DF2 3.5% of the bulk crystal's phonon modes are imaginary, down to 125i cm⁻¹, so it may distort, though this slab didn't. By that functional's static energies this ending would take up more N wherever the film is stable, so a lone fragment here binds to a face that would probably be partly covered. Vibrations are taken on a rigid slab, so by the reduced mass the stretch of a bond to one of its N, other than H's, can be a quarter or more too low. The film is taken to be this form of the crystal, though it may grow in another, or be amorphous.", "method": "Plane-wave PAW DFT in our DFT code. rev-vdW-DF2 made the structures and vibrations, from starts that learned potentials proposed, and r²SCAN+rVV10, optB88-vdW and RPBE are single points on those structures. optB88-vdW is close kin to rev-vdW-DF2, so their agreement shows little, and RPBE has no dispersion, so it binds large fragments too weakly. A star marks what is adsorbed. Each fragment is alone in its cell on a clean face, where a film that grows is crowded and rough. Energies are electronic, with no zero-point energy unless they say so. The slab is Mo72N36, with its lowest 72 atoms held, in a cell of 1.08 nm² by 27.5 Å, with a dipole correction. Its k-mesh is 2×2 shifted for structures and 3×3 shifted for energies, which are extrapolated from a Gaussian smearing of 0.2 eV. Each energy had a search for lower electronic states. rev-vdW-DF2's also tested for a magnet, and the other methods have spin only where it found one. Reactants and products are each at their lowest found, and apart, from runs that aren't among those timed here.", "search": "The learned potential PET-MAD began 36 scans and 80 guesses with the bonds half made, and refined the lowest.", "known_errors": ["Against 9 binding energies of H, O and small molecules on Ru, Rh and Ir, derived from measurements, the mean absolute error was 0.33 eV (29% of the mean size) in rev-vdW-DF2, 0.49 (43%) in r²SCAN+rVV10, 0.33 (29%) in optB88-vdW and 0.29 (25%) in RPBE. In rev-vdW-DF2, all of them were too strong. RPBE's error is mostly that of NH₃ and two alkanes, which it binds too weakly or not at all. In rev-vdW-DF2, 7 differences between them of over 0.2 eV (0.61 on average) were 25% off, and 100% had the right sign. So rev-vdW-DF2 missed our pass mark (0.2 eV and 25%, with differences under 50% off and 85% right in sign). Trends between faces are barely tested. No measured case had a halogen, a precursor or a large ligand, or was on Mo or a compound.", "In all 26 whole reactions that were checked against tabulated enthalpies (of metal halides, carbonyls and RuO₄), all four methods put the way from the gaseous precursor to the film too far uphill, by a mean 1.6 to 1.9 eV a molecule (47% to 57% of the mean size). Their spread doesn't show this error, and how it's shared among the steps is unknown.", "A random 162 steps were searched again on PET-MAD alone, about three times as hard and from another seed. In rev-vdW-DF2 its top was over 0.1 eV lower (about 14% of a typical barrier) in 24, and that much higher in 11. Only 10 of the lower ones were converged saddles that lead to the products, and those were at most 0.5 eV lower.", "As a test of the program alone, VASP made r²SCAN+rVV10 single points on the same structures for 1099 steps of smaller fragments without spin. Its barriers differed from our DFT code's by a mean 0.004 eV (0.6% of their mean size), and by at most 0.03."], "outcome": "Its barrier is unknown, which doesn't show that the step is slow. The search with the potential found no path from these reactants to these products.", "reaction_energy_eV": {"rev-vdW-DF2": 1.4, "r²SCAN+rVV10": 1.44, "optB88-vdW": 1.4, "RPBE": 1.31, "range": "0.13 eV, 9% of their mean size (0.04 eV without RPBE)", "signs": "agree"}, "run_times": ["a search for a fragment's poses with the learned potential PET-MAD (115 atoms): 1,763 s on 16 vCPUs (AMD EPYC).", "a search for a step's saddles with the learned potential PET-MAD (115 atoms): 2,237 s on 16 vCPUs (AMD EPYC)."]}